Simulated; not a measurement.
{"formula": "C15H19CoO", "space_group": "P-1", "property": "effective masses", "method": {"name": "r²SCAN+rVV10 without spin–orbit coupling or phonons, as the bare bands' conductivity masses, averaged over each edge's carriers at 300 K", "program": "The DFT code and BoltzTraP2 26.3.1"}, "notes": ["A carrier's mass is the harmonic mean over directions.", "The distance to the next band is the least at one k-point, among the states within 0.1 eV of the edge.", "A density-of-states mass gives the effective density of states at 300 K, and can lie under the conductivity mass where a band isn't parabolic.", "Values are capped at 50 mₑ. A heavier mass is only rough, and the interpolation's noise can make it far too light.", "Coordinates of k are in the reciprocal axes of the conventional cell.", "The remaining notes are on the crystal's structure and ground state.", "In a crystal of molecules, the gap in r²SCAN+rVV10 was typically 35 to 45% narrower than by G₀W₀ in our tests."], "values": {"electron_mass_mₑ": 13, "electron_masses_by_direction_mₑ": {"at 8° from a": 5.5, "at 28° from the normal to the ac plane": 29, "at 5° from [01−1]": "over 50"}, "electron_density_of_states_mass_mₑ": 12, "effective_density_of_conduction_states_at_300_K_per_cm3": 1e+21, "conduction_bottom_at": "zone-boundary point k = (−0.5, 0.5, 0.5)", "distance_to_the_next_conduction_band_eV": 0.0, "hole_mass_mₑ": "over 50", "hole_masses_by_direction_mₑ": {"at 16° from [111]": "over 50", "at 18° from a": "over 50", "at 19° from b": "over 50"}, "hole_density_of_states_mass_mₑ": 23, "effective_density_of_valence_states_at_300_K_per_cm3": 2.8e+21, "valence_top_at": "near k = (0.17, 0.25, 0.13)", "distance_to_the_next_valence_band_eV": 0.0}, "structure": {"cell": {"a": 7.372, "b": 8.35, "c": 11.555, "alpha": 92.63, "beta": 104.01, "gamma": 113.34}, "sites": [["Co", "2i", 0.1777, 0.3182, 0.2189], ["H", "2i", 0.0138, 0.3872, 0.8197], ["H", "2i", 0.0074, 0.1015, 0.7287], ["H", "2i", 0.0888, 0.6303, 0.338], ["H", "2i", 0.088, 0.8036, 0.5152], ["H", "2i", 0.0915, 0.1147, 0.8875], ["H", "2i", 0.1433, 0.1808, 0.4802], ["H", "2i", 0.1379, 0.3904, 0.499], ["H", "2i", 0.1549, 0.65, 0.0231], ["H", "2i", 0.1811, 0.4518, 0.7272], ["H", "2i", 0.1695, 0.8655, 0.0482], ["H", "2i", 0.2691, 0.1626, 0.8015], ["H", "2i", 0.3104, 0.4356, 0.0137], ["H", "2i", 0.3156, 0.9545, 0.2504], ["H", "2i", 0.3783, 0.8336, 0.0184], ["H", "2i", 0.3714, 0.1606, 0.0975], ["H", "2i", 0.3911, 0.6758, 0.2057], ["H", "2i", 0.419, 0.9673, 0.7342], ["H", "2i", 0.4972, 0.4473, 0.5927], ["H", "2i", 0.5169, 0.0562, 0.6128], ["C", "2i", 0.0086, 0.7514, 0.6795], ["C", "2i", 0.0387, 0.4506, 0.7407], ["C", "2i", 0.0502, 0.6316, 0.7588], ["C", "2i", 0.0495, 0.2539, 0.4531], ["C", "2i", 0.0742, 0.8866, 0.7852], ["C", "2i", 0.1162, 0.7662, 0.8639], ["C", "2i", 0.1123, 0.0753, 0.8017], ["C", "2i", 0.2094, 0.7798, 0.9948], ["C", "2i", 0.3617, 0.4247, 0.1077], ["C", "2i", 0.3916, 0.2784, 0.1519], ["C", "2i", 0.4075, 0.5531, 0.2091], ["C", "2i", 0.4593, 0.3172, 0.2821], ["C", "2i", 0.4667, 0.488, 0.3164], ["C", "2i", 0.4681, 0.0215, 0.3152], ["C", "2i", 0.4955, 0.7958, 0.6334], ["O", "2i", 0.427, 0.7422, 0.5241]], "relaxed_in": "r²SCAN+rVV10", "starting_structure": "a measured one from the Crystallography Open Database"}, "ground_state": {"method": "r²SCAN+rVV10", "program": "dft", "energy_above_hull_meV_per_atom": 169, "magnetic_order": "none"}, "notes_on_the_results": {"notes": ["The conduction band comes within 0.02 eV of its bottom at the zone-boundary point k = (0, 0.5, 0) too.", "Electrons, whose edge lies at the zone-boundary point k = (−0.5, 0.5, 0.5): 5.45 mₑ at 8° from a, 29.2 at 28° from the normal to the ac plane and 54 at 5° from [01−1], with a harmonic mean of 12.7. Their band comes within 0.02 eV of that edge at the zone-boundary point k = (0, 0.5, 0), where the gap counts as direct. Their density-of-states mass, with all bands and valleys, is 11.8 mₑ. At the edge's own wavevector, the next band lies 0.13 eV higher. Among the states within 0.1 eV of the edge, that vertical distance falls to zero.", "The valence band comes within 0.02 eV of its top at the zone-boundary point k = (0, 0.5, 0) too.", "Holes, whose edge lies at a point near k = (0.17, 0.25, 0.13): 65 mₑ at 16° from [111], 210 at 18° from a and 260 at 19° from b, with a harmonic mean of 130. Their band comes within 0.02 eV of that edge at the zone-boundary point k = (0, 0.5, 0), where the gap counts as direct. Their density-of-states mass, with all bands and valleys, is 23.0 mₑ. At the edge's own wavevector, the next band lies 0.04 eV lower. Among the states within 0.1 eV of the edge, that vertical distance falls to zero.", "The remaining notes are on the crystal's structure and ground state.", "Its volume ends 5% smaller than in the measured structure from which it began. The calculation leaves out thermal and zero-point expansion."], "on_the_method": {"known_error": "We have no test on crystals of molecules or on bands as narrow as its electrons' and holes', whose masses depend strongly on the functional, and whose real carriers often hop as small polarons."}}, "run_times": {"this_property": ["r²SCAN+rVV10 single point with band energies, 6 runs (72 atoms, 18 k-points): from 12 s (bands at 46 k-points) to 1.8 min (bands at 320 k-points) on 16 vCPUs, summing to 5.5 min.", "BoltzTraP2, band interpolation and Boltzmann transport (72 atoms, 10 bands, 297 irreducible k-points): 5 s on 4 vCPUs (Intel Xeon).", "Together these used 89 vCPU-minutes."]}}